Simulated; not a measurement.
{"formula": "YZnF5", "space_group": "C2/c", "property": "orbital make-up of the electronic states", "method": {"name": "r²SCAN, with Löwdin's projections of the states", "program": "our DFT code", "known_error": "In our tests on 61 crystals, our DFT code and VASP agreed within 0.05 eV on a centre and 1 point on a share nine times in ten, but another choice of orbitals often changes a share by 10 to 60% of itself, and typically moves a centre by 0.1 eV, or by 0.3 for an early metal's d and 0.7 for a metal's p."}, "notes": ["Our DFT code projects the states on free atoms' orbitals, made orthogonal by Löwdin's method, and our own script averages over energy, so counts and shares are approximate.", "A shell's centre is the mean energy of the middle 80% of its filled states, over all its element's atoms, and its marks are the means around their 10% and 90% points. Its count includes its share of the bonds, so a formally empty shell has one too.", "What a shell has below the lowest energy that is counted, as in the 2s bands of N, O and F, is left out, so its count can be short.", "In our tests against measurement (in arXiv:1505.05245 and arXiv:2007.11150), r²SCAN put the d states of Zn and Cd 1.6 to 3.2 eV too high.", "Energies are from the valence-band top, and states are counted down to −12 eV, or −17 for Zn 3d. A shell may have gaps between its marks, so its centre is a mean and needn't be a level. Weight in a distant band can pull a mark far out, and the centre too.", "The shares of the highest filled and the lowest empty state are means over any states that are degenerate with them. Those within 0.3 eV can differ, since a flatter band nearby can outweigh that state.", "The d shell of Y is wide enough to take in part of the neighbours' states, so its weight in the filled states can be too high.", "The remaining notes are on the crystal's structure and ground state.", "The gap of a halide in r²SCAN is typically 25 to 35% too narrow, by our tests."], "caution": "Some of these results are doubtful; see the notes after them.", "values": {"filled_shells": {"Y 4d": {"electrons_per_atom": 0.9, "centre_eV": -3.2, "lower_mark_eV": -4.8, "upper_mark_eV": -1.5}, "Zn 3d": {"electrons_per_atom": 10.0, "centre_eV": -2.83, "lower_mark_eV": -4.5, "upper_mark_eV": -0.8}, "F 2p": {"electrons_per_atom": 5.7, "centre_eV": -2.64, "lower_mark_eV": -4.5, "upper_mark_eV": -1.2}}, "shares_within_0.3_eV_of_the_valence_band_top_percent": {"F 2p": 53, "Zn 3d": 45, "Y 4d": 1, "the rest": 2}, "shares_within_0.3_eV_of_the_conduction_band_bottom_percent": {"F 2p": 4, "the rest": 96}, "shares_of_the_highest_filled_state_percent": {"F 2p": 55, "Zn 3d": 43, "the rest": 1}, "shares_of_the_lowest_empty_state_percent": {"F 2p": 3, "the rest": 97}}, "structure": {"cell": {"a": 8.953, "b": 6.641, "c": 7.505, "beta": 114.47}, "sites": [["Y", "4e", 0, 0.4451, 0.25], ["Zn", "4a", 0, 0, 0], ["F", "4e", 0, 0.1073, 0.25], ["F", "8f", 0.0108, 0.3134, 0.9648], ["F", "8f", 0.2391, 0.0275, 0.6247]], "relaxed_in": "r²SCAN", "starting_structure": "a calculated one from the Alexandria database"}, "ground_state": {"method": "r²SCAN", "program": "our DFT code", "energy_above_hull_meV_per_atom": 65, "magnetic_order": "none"}, "notes_on_the_results": {"notes": ["The rest of the states lies in shells that aren't named, such as most elements' outer s, or in no orbital, as between the atoms. At the conduction-band bottom it is so large that the named shells are a poor description. Most metals' empty p shells aren't projected on, so their neighbours' counts and shares take in part of that weight."]}, "run_times": {"this_property": ["Our DFT code, r²SCAN single point with density of states (14 atoms, 100 k-points, 968-point k-mesh for the density of states): 25 s on 16 vCPUs (AMD EPYC)."]}}